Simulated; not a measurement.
{"formula": "Sn(NH2)2F2", "space_group": "C2/m", "property": "dielectric response", "method": {"name": "r²SCAN perturbation theory for the field, and r²SCAN+rVV10 finite displacements for the vibrations, at 0 K", "program": "dft"}, "notes": ["Harmonic stretches of bonds to H lie several per cent above the real ones.", "Any group that turns in the real crystal, and would add to the static permittivity, is held here in one orientation.", "The indices and the reflectance, at normal incidence, hold well below the gap and above the vibrations, and the polarisability is by Clausius and Mossotti's relation. A single permittivity is a mean over directions, and the single index and the reflectance follow from the mean electronic permittivity. The principal indices are listed lowest first, and the birefringence is their spread.", "Tensors have x along a and y in the plane of a and b, and a Born tensor is that of the atom at its site's listed position, with a row for each direction of the field. An element's sites are numbered in the structure's order.", "The listed frequencies are harmonic, at Γ and transverse, with each degenerate set given once. Stability away from Γ wasn't calculated.", "The values leave out spin–orbit coupling.", "The remaining notes are on the crystal's structure and ground state.", "The gap in r²SCAN+rVV10 is typically 20 to 30% too narrow, by our tests."], "structure": {"cell": {"a": 10.676, "b": 3.265, "c": 4.974, "beta": 107.35}, "sites": [["Sn", "2a", 0, 0, 0], ["N", "4i", 0.3891, 0, 0.7629], ["H", "4i", 0.294, 0, 0.7696], ["H", "4i", 0.3872, 0, 0.5567], ["F", "4i", 0.1195, 0, 0.7548]], "relaxed_in": "r²SCAN+rVV10", "starting_structure": "a measured one, of the deuterated compound, from the Crystallography Open Database"}, "values": {"static_permittivity": 6.12, "electronic_permittivity": 2.76, "ionic_permittivity": 3.37, "refractive_index": 1.66, "principal_refractive_indices": [1.592, 1.612, 1.771], "birefringence": 0.178, "reflectance_below_the_gap": 0.062, "electronic_polarisability_Å3_per_formula_unit": 7.3, "static_permittivity_tensor": [[4.54, 0, 0.79], [0, 9.21, 0], [0.79, 0, 4.63]], "electronic_permittivity_tensor": [[2.6, 0, 0.01], [0, 3.14, 0], [0.01, 0, 2.54]], "born_charges_e": [{"site": "Sn", "mean": 3.63, "tensor": [[3.28, 0, -0.24], [0, 4.35, 0], [-0.25, 0, 3.27]]}, {"site": "N", "mean": -1.36, "tensor": [[-1.17, 0, -0.13], [0, -1.78, 0], [-0.13, 0, -1.13]]}, {"site": "H1", "mean": 0.42, "tensor": [[0.82, 0, -0.06], [0, 0.22, 0], [0.04, 0, 0.22]]}, {"site": "H2", "mean": 0.33, "tensor": [[0.25, 0, -0.05], [0, 0.33, 0], [-0.14, 0, 0.42]]}, {"site": "F", "mean": -1.21, "tensor": [[-1.53, 0, 0.36], [0, -0.95, 0], [0.36, 0, -1.14]]}], "infrared_active_frequencies_cm-1": [135, 174, 299, 429, 498, 526, 739, 825, 940, 1534, 3339, 3488], "permittivity_that_each_adds": [1.61, 0.83, 0.0, 0.25, 0.34, 0.07, 0.05, 0.11, 0.06, 0.01, 0.02, 0.01], "other_optical_frequencies_cm-1": [122, 131, 300, 355, 449, 583, 671, 826, 965, 1616, 3343, 3477], "highest_polar_longitudinal_frequency_cm-1": 3514}, "ground_state": {"method": "r²SCAN+rVV10", "program": "dft", "energy_above_hull_meV_per_atom": 0, "magnetic_order": "none"}, "notes_on_the_results": {"notes": ["Of the 3.37 that the ions add to the mean permittivity, 1.61 comes from the vibration at 135 cm⁻¹ (kinetic energy 79% F and 19% Sn), 0.83 from that at 174 cm⁻¹ (80% F and 18% Sn) and 0.34 from that at 498 cm⁻¹ (80% F and 16% Sn). The polar vibrations' mean frequency, weighted by what each adds and taken over inverse squares, is 169 cm⁻¹.", "The lowest optical vibration's kinetic energy is 100% F, and the highest one's 92% H.", "The structure's symmetry forbids piezoelectricity."], "on_the_method": {"known_error": "In our tests against measurements, in r²SCAN, electronic permittivities of main-group and closed-shell compounds were typically 4% too high (65 crystals), and static ones under 20 were 4% off (85, mostly measured at room temperature), but no tested crystal was molecular or hydrogen-bonded."}}, "run_times": {"this_property": ["r²SCAN+rVV10 finite-difference Γ-point phonons with their ground state (9 atoms, 120 k-points): 24 s on 16 vCPUs (AMD EPYC).", "r²SCAN DFPT permittivity and Born charges with their ground state (9 atoms, 120 k-points, further k-points of its own for the field's response): 10 s on 16 vCPUs (AMD EPYC).", "Together these used 9.1 vCPU-minutes."]}}